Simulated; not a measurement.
{"formula": "C10H14B2CdCl4N2O4", "space_group": "P-1", "property": "point defect", "of": {"defect": "H vacancy", "site": ["H", "2i", 0.4707, 0.5243, 0.897]}, "method": {"name": "HSE06 supercell at one k-point, with the atoms held where r²SCAN+rVV10 left them after a search in PBEsol, and corrected for its size", "program": "VASP 6.6.1, with our DFT code for the band gap and the permittivities, and pydefect 0.10.1 for the correction"}, "notes": ["Only the nearest neighbours are listed, so longer bonds may be left out.", "The remaining notes are on the crystal's structure and ground state.", "The gap in r²SCAN+rVV10 is typically 20 to 30% too narrow, by our tests."], "caution": "Some of these results are doubtful; see the notes after them.", "values": {"host_band_gap_eV": 3.58, "stable_charges": null, "transition_levels": [{"charges": "+1/-1", "above_valence_band_eV": null, "below_conduction_band_eV": null}]}, "structure": {"cell": {"a": 3.756, "b": 7.839, "c": 14.106, "alpha": 84.73, "beta": 81.66, "gamma": 79.11}, "sites": [["N", "2i", 0.4742, 0.3855, 0.7794], ["H", "2i", 0.0525, 0.0433, 0.3113], ["H", "2i", 0.1099, 0.1098, 0.5451], ["H", "2i", 0.3062, 0.5107, 0.4519], ["H", "2i", 0.3257, 0.2248, 0.2034], ["H", "2i", 0.399, 0.2821, 0.8232], ["H", "2i", 0.4707, 0.5243, 0.897], ["H", "2i", 0.5124, 0.7512, 0.3394], ["Cd", "1a", 0, 0, 0], ["B", "2i", 0.1851, 0.1916, 0.409], ["C", "2i", 0.3037, 0.345, 0.3378], ["C", "2i", 0.3574, 0.4962, 0.3755], ["C", "2i", 0.3621, 0.3369, 0.2381], ["C", "2i", 0.4678, 0.6306, 0.3156], ["C", "2i", 0.4767, 0.4737, 0.1805], ["O", "2i", 0.0696, 0.0523, 0.3799], ["O", "2i", 0.198, 0.2047, 0.5034], ["Cl", "2i", 0.0953, 0.0449, 0.8088], ["Cl", "2i", 0.3858, 0.2373, 0.0027]], "relaxed_in": "r²SCAN+rVV10", "starting_structure": "a measured one from the Crystallography Open Database"}, "ground_state": {"method": "r²SCAN+rVV10", "program": "our DFT code", "energy_above_hull_meV_per_atom": 184, "magnetic_order": "none"}, "notes_on_the_results": {"notes": ["Charges from +3 to −1 were calculated, in a supercell of 111 atoms whose images lie 9.3 Å apart. There, at one mean-value k-point, away from Γ, VASP relaxed eleven defect structures with PBEsol, and then, with r²SCAN+rVV10, the best at each charge that the defect held. A relaxation stops, often at its first step in the second functional, once it is predicted to gain under 4 meV more in the first or 8 meV in the second, and that gain is counted. One that runs out of steps may have up to 50 meV left. The size correction (after Kumagai and Oba) uses a static permittivity of 4.4 to 6.0 by axis. Of two sites it is on the one that is lowest at a charge of +1, by 3.59 eV in PBEsol. Its other charges were started only there, and on another site its levels may differ. Of the seven sites that H has, only three were calculated.", "VASP then ran HSE06 on four of the defect's structures and on the perfect cell, with the atoms held. Those are the states that were stable in r²SCAN or might become so, and the hybrid hasn't tested any other charge. The valence-band top is the perfect cell's highest level, moved by r²SCAN's step from its k-point to the true top, and the gap of 3.6 eV is HSE06's by our DFT code.", "As the Fermi level rises through the gap, the defect's charge seems to go from +1 to −1. (+1/−1) isn't settled: at a charge of 0, the study in r²SCAN, with self-interaction taken out, traps its electron, and the hybrid binds it less than that study does, and by under 0.6 eV if at all, on a structure from that study. Whatever that state's energy, the charges +1 and −1 cross 3.11 eV above the valence-band top and 0.47 eV below the conduction-band bottom, so the donor level is at least that deep. The charge of −1 may not be stable at all, since the state at a charge of 0 may lie lower.", "Counting from the valence-band top, the study from r²SCAN+rVV10's energies, in the same gap, has (+1/0) at 2.53 eV; (0/−1) unsettled at 3.28 eV. That study's energy at a charge of 0 isn't plain r²SCAN's, whose self-interaction tends to spread a carrier. The trapped electron's energy is taken from its orbital, as calculated in the same structure without that carrier. Not all of that study's levels are settled.", "At a charge of +1, one Cl atom nearby moves 1.8 Å towards the site, and then has 1 C at 1.70 Å. At a charge of −1, its nearest C (at first 1.08 Å away) moves by under 0.05 Å on average.", "With self-interaction taken out, the study in r²SCAN traps an electron 1.05 eV from the conduction-band bottom, at a charge of 0. Methods can differ by half an eV or more on such a carrier, even on one structure.", "At a charge of −1 at least one starting structure didn't settle, or rearranged the whole cell, and is left out. It didn't settle on every site, so a lower one may have been missed.", "These further numbers aren't settled. A state at a charge of 0 isn't counted, since a carrier is bound less than in r²SCAN with its self-interaction taken out. If it is counted, then by HSE06's own states, at +1, 0 and −1, the metastable (+1/0) lies 0.32 eV below the conduction-band bottom.", "HSE06 often makes so wide a gap too narrow, by a few tenths of an eV or, in the widest, by over 2 eV, so levels may lie further from one edge or both than is given, and one just inside the true gap may be missed."], "on_the_method": {"known_error": "This sort of defect wasn't checked systematically, but donors' levels deeper than 0.1 eV were 0.3 eV from measured ones on average, and anion vacancies' 0.5 eV."}}, "run_times": {"this_property": ["Our DFT code, r²SCAN single point, 2 runs (37 atoms): 8 s (24 k-points) and 15 s (108 k-points) on 16 vCPUs (AMD EPYC).", "Our DFT code, r²SCAN single point with band energies, 3 runs (37 atoms, 24 k-points): from 8 s (bands at 15 k-points) to 13 s (bands at 94 k-points) on 16 vCPUs (AMD EPYC), summing to 30 s.", "Our DFT code, HSE06 single point with band energies (37 atoms, 24 k-points, bands at 4 k-points): 4.9 min on 16 vCPUs (AMD EPYC).", "Our DFT code, r²SCAN single point with band energies (37 atoms, 56 k-points, bands at 4 k-points): 7 s on 16 vCPUs (AMD EPYC).", "Our DFT code, r²SCAN DFPT Γ-point phonons, permittivity and Born charges with their ground state (37 atoms, 42 k-points, further k-points of its own for the field's response): 89 s on 16 vCPUs (AMD EPYC).", "pydefect, finite-size charge corrections, 17 runs: 2 to 8 s each on 4 vCPUs (AMD EPYC), summing to 61 s.", "Its runs, timed or not, include those on the perfect crystal, and the semilocal search for the defect's structures."]}}